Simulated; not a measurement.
{"formula": "NaLiTlSb", "space_group": "F-43m", "property": "refractive index and optical absorption", "method": {"name": "r²SCAN by independent particles, moved to HSE06's gap, without excitons, local fields, phonons or spin–orbit coupling", "program": "dft", "known_error": "In our test on PbTe, whose gap spin–orbit coupling nearly closes, this method falsely made it a solar cell of 28% efficiency."}, "notes": ["If p, d or f levels of Tl and Sb form a band edge, spin–orbit coupling mixes them, which can brighten a weak or forbidden transition, though not one that parity forbids.", "The onsets share the error of HSE06's gap. In our tests on 56 compounds of Tl, Pb or Bi, HSE06 without spin–orbit coupling missed the measured gap by 0.5 eV on average, and was usually too wide.", "The remaining notes are on the crystal's structure and ground state.", "The ground state's two gaps alone don't show whether spin–orbit coupling has inverted the bands.", "With spin–orbit coupling a gap in r²SCAN is usually too narrow, unless the bands are inverted, so it needn't be nearer the real one than the gap without."], "caution": "Some of these results are doubtful; see the notes after them.", "values": {"refractive_index_at_long_wavelengths": 5.5, "electronic_permittivity": 30.3, "refractive_index_at_589_nm": 2.33, "abbe_number": null, "onset_of_direct_absorption_at_1_per_μm_eV": 0.9, "onset_above_band_gap_eV": 0.18, "onset_of_direct_absorption_at_10_per_μm_eV": 1.17, "direct_absorption_at_589_nm_per_μm": 120, "efficiency_of_an_ideal_solar_cell_0.5_μm_thick_by_direct_absorption_percent": 21.2}, "structure": {"cell": {"a": 7.31}, "sites": [["Na", "4a", 0, 0, 0], ["Li", "4b", 0.5, 0.5, 0.5], ["Tl", "4c", 0.25, 0.25, 0.25], ["Sb", "4d", 0.75, 0.75, 0.75]], "relaxed_in": "r²SCAN", "starting_structure": "a calculated one from the Alexandria database"}, "ground_state": {"method": "r²SCAN", "program": "dft", "energy_above_hull_meV_per_atom": 41, "magnetic_order": "none"}, "notes_on_the_results": {"notes": ["Spin–orbit coupling takes much of HSE06's gap, so this spectrum, which lacks it, may be far from the real one.", "Every transition is moved up by 0.01 eV, which makes the least direct gap 0.71 eV, as in HSE06. That is also its band gap.", "The transition across r²SCAN's least direct gap, at L, is weak: its Kane energy 2|p|²/m is 0.61 eV, as a mean over polarisations. The first transition at that point whose mean Kane energy is 1 eV or more lies 0.45 eV higher.", "Up to 8 eV, the mean ε₂, smoothed by 0.1 eV, has peaks of 95 at 1.6 eV and 9.1 at 5.0 eV.", "Light of 589 nm lies above the direct gap, so the index there is the real part of a complex one, which we haven't tested and which can change fast with the wavelength. The index doesn't rise from 656 nm to 486, where it is 3.50 and 1.25, so it has no Abbe number.", "Sunlight (AM1.5G) offers 60.0 mA/cm² above the band gap of 0.71 eV, of which a film 500 nm thick on a mirror, with no reflection at its front, absorbs 53.3. With only the radiative loss of a perfect absorber with that gap, a film's efficiency would be 21.2%.", "Spin–orbit coupling, which is left out, narrows the least direct gap by 0.44 eV, and may move the onsets by as much. A solar cell's efficiency could be far from this one.", "Spin–orbit coupling may invert these bands, which would make this spectrum's edge false.", "The remaining notes are on the crystal's structure and ground state.", "Without spin–orbit coupling, a narrow gap in r²SCAN of a compound of Sb, Te, Hg or Tl can be too wide as well as too narrow."]}, "run_times": {"this_property": ["HSE06 single point with band energies (4 atoms, 6×6×6 k-mesh, bands at 2 k-points): 14 s on 16 vCPUs (Intel Xeon).", "r²SCAN single point with independent-particle optics (4 atoms, 7×7×7 k-mesh, 39 bands, k·p interpolation between the k-points): 27 s on 4 vCPUs (Intel Xeon).", "r²SCAN single point with independent-particle optics (4 atoms, 7×7×7 k-mesh, 1 k-point for the optics, 7 empty bands): 10 s on 4 vCPUs (Intel Xeon).", "Together these used 6.2 vCPU-minutes."]}}